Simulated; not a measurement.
{"formula": "TbInO3", "space_group": "P6_3cm", "property": "the f ion's valence, multiplet and levels, and the gap that they leave", "method": {"name": "the Hubbard-I limit, starting from the crystal as relaxed in r²SCAN", "program": "Elk 10.2.4; Quantum ESPRESSO 7.5 for the free ion's tabulated level and orbital", "run_in": "PBEsol", "as_run": ["Hubbard-I limit, from all-electron PBEsol without spin in Elk, with Tb's 4f electrons held in its core. The model omits their mixing with the bands, and their crystal field. The count is changed on every Tb at once, so a dilute one's levels may differ."], "by_quantity": ["effective moment of the f ion: the free ion's multiplets, at 300 K", "position of the lowest empty 4f level, valence of the f ion: Hubbard-I limit"], "in_general": "All-electron PBEsol holds the f electrons in the core. Half an electron more or fewer gives the energy to gain or lose one. The free ion's multiplets are added, scaled to the lanthanides' measured spectra (from memory) and ionisation energies (NIST). Mixing, crystal field and relaxation are left out. The loss energy is within 0.4 eV of EuO's and Ce₂O₃'s measured gaps, the gain energy 1 eV under Eu₂O₃'s (arXiv:1203.6771, cond-mat/0503667). Elk gives the crystal's levels, Quantum ESPRESSO the free ion's level and orbital, and TRIQS its multiplets. Our own scripts integrate the orbital's repulsion, add these up and choose the valence.", "caveats": ["PBEsol puts the filled bands too high.", "The f level, and any gap that it sets, moves by about 0.3 eV with the size of the sphere in which the f electrons are held.", "Our PAW files hold the 4f electrons of Tb in the core, as those of a trivalent ion, so its 4f moments and levels are left out unless a method treats that shell by name."]}, "notes": ["Hubbard-I limit, from all-electron PBEsol without spin in Elk, with Tb's 4f electrons held in its core. The model omits their mixing with the bands, and their crystal field. The count is changed on every Tb at once, so a dilute one's levels may differ."], "values": {"f_ion's_valence_in_the_Hubbard-I_limit": 3, "energy_to_lift_an_f_electron_into_the_empty_bands_in_the_Hubbard-I_limit_in_eV": 4.2, "energy_to_bring_an_electron_from_the_filled_bands_into_the_f_shell_in_the_Hubbard-I_limit_in_eV": 6.8, "gap_in_the_Hubbard-I_limit_where_it_is_zero_or_a_4f_level_sets_it_in_eV": null, "PBEsol_gap_of_the_bands_other_than_f_at_the_valence_in_the_Hubbard-I_limit_in_eV": 2.1, "free_f_ion's_effective_moment_at_300_K_in_μB": 9.7}, "structure": {"cell": {"a": 6.312, "c": 12.279}, "sites": [["Tb", "2a", 0, 0, 0], ["Tb", "4b", "1/3", "2/3", 0.0374], ["In", "6c", 0.3335, 0, 0.2712], ["O", "2a", 0, 0, 0.3027], ["O", "4b", "1/3", "2/3", 0.2429], ["O", "6c", 0.3053, 0, 0.1004], ["O", "6c", 0.3626, 0, 0.4402]], "relaxed_in": "r²SCAN", "starting_structure": "a measured one from the Crystallography Open Database"}, "notes_on_the_results": {"notes": ["Tb is trivalent here, with eight 4f electrons. For each Tb, it would cost 4.2 eV to lift one into the empty bands and 6.8 eV to bring one in from the filled bands.", "With trivalent Tb, the other bands have a gap of 2.1 eV, which PBEsol usually makes 1 to 2 eV too small. PBEsol puts the filled bands too high. With Eu³⁺ filling the cells of 15 hosts, the cost of gaining an electron came out 0.2 to 2 eV under the peak of its charge-transfer absorption in them (Dorenbos, J. Mater. Chem. C 11, 8129, 2023), and least so beside Ti, V or S. The 4f levels lie outside that gap, though they may lie just inside the true one.", "Before rounding, the two costs add up to 11.0 eV. Of that, 2.1 eV is the bands' gap, and −1.3 eV comes from Hund's rules and spin–orbit coupling. The other 10.2 eV is mostly the screened repulsion U between evenly spread 4f electrons, and partly the Fermi level's shift as the other bands fill or empty.", "The free ion's ground multiplet is ⁷F6, with g = 1.49 and a saturated moment of 9.0 μB, and the next lies 259 meV higher. Its effective moment at 300 K is 9.7 μB.", "Leaving the ion in an excited multiplet gives further strong peaks, which cost up to 7.6 eV more in photoemission (4.5 for the strongest peak), and up to 3.3 eV more in inverse photoemission."]}, "run_times": {"this_calculation": ["Elk, PBEsol all-electron ground state with f electrons in the core, 3 runs (30 atoms): 17 to 64 min each on 16 vCPUs, summing to 1.7 h."]}}